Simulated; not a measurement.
{"formula": "CuCdGaS3", "space_group": "Cm", "property": "point defect", "of": {"defect": "interstitial H"}, "method": {"name": "HSE06 supercell at one k-point, with the atoms held where r²SCAN left them after a search in PBEsol, and corrected for its size", "program": "VASP 6.6.1, with our DFT code for the band gap and the permittivities, our DFT code for the step to the valence-band top, and pydefect 0.10.1 for the correction", "known_error": "Hydrogen's levels were 0.09 eV from measured ones on average in eight semiconductors. Any check of this hybrid's levels against measurement, here or in the notes, used r²SCAN's step from the supercell's highest filled level to the valence-band top. None was repeated with the hybrid's own step, which is used here. That step is calculated in our DFT code, and is taken to be the same in VASP."}, "notes": ["Charges from +1 to −1 were calculated, in a supercell of 48 atoms whose images lie 9.5 Å apart. There, at one mean-value k-point, away from Γ, VASP relaxed twelve defect structures with PBEsol, and then, with r²SCAN, the best at each charge that the defect held. A relaxation stops, often at its first step in the second functional, once it is predicted to gain under 4 meV more in the first or 8 meV in the second, and that gain is counted. One that runs out of steps may have up to 50 meV left. The size correction (after Kumagai and Oba) uses a static permittivity of 9.8 to 11.1 by axis.", "Only its likeliest places were calculated, so a lower one may have been missed. Only the nearest neighbours are listed, so longer bonds may be left out.", "The remaining notes are on the crystal's structure and ground state.", "r²SCAN puts Cu's and Ag's filled d levels too high, so such a compound's gap is typically 0.6 to 1.1 eV too narrow, and can close."], "values": {"host_band_gap_eV": 1.42, "stable_charges": [1, -1], "transition_levels": [{"charges": "+1/-1", "above_valence_band_eV": 1.08, "below_conduction_band_eV": 0.33}]}, "structure": {"cell": {"a": 12.859, "b": 3.847, "c": 5.548, "beta": 115.39}, "sites": [["Cu", "2a", 0, 0, 0], ["Cd", "2a", 0.3315, 0, 0.3166], ["Ga", "2a", 0.6579, 0, 0.6318], ["S", "2a", 0.1497, 0, 0.87], ["S", "2a", 0.5075, 0, 0.2279], ["S", "2a", 0.8307, 0, 0.6121]], "relaxed_in": "r²SCAN", "starting_structure": "a calculated one, made by putting other elements into a structure from the Materials Project or the Crystallography Open Database and relaxing it with the learned potential PET-OMat"}, "ground_state": {"method": "r²SCAN", "program": "our DFT code", "energy_above_hull_meV_per_atom": 28, "magnetic_order": "none"}, "notes_on_the_results": {"notes": ["VASP then ran HSE06 on three of the defect's structures and on the perfect cell, with the atoms held. Those are the states that were stable in r²SCAN or might become so, and the hybrid hasn't tested any other charge. The valence-band top is the perfect cell's highest level, moved by HSE06's own step from its k-point to the true top, and the gap of 1.4 eV is HSE06's by our DFT code. The step from the perfect cell's highest filled level to the valence-band top is 0.42 eV, by two HSE06 runs in our DFT code on r²SCAN's structures: the perfect supercell at its one k-point, and the crystal's own cell on a k-mesh. Having only one k-point shifts that level, usually downwards through the exact exchange, and counting the step from it cancels that error.", "As the Fermi level rises through the gap, the defect's charge goes from +1 to −1. (+1/−1) lies 1.08 eV above the valence-band top and 0.33 eV below the conduction-band bottom. It takes more than one electron at once (negative U), and there the charge 0 lies 0.31 eV higher by a hydrogen-like estimate.", "Counting from the valence-band top, the study from r²SCAN's energies, in the same gap, has (+1/−1) at 1.05 eV.", "At a charge of +1, it has 1 S at 1.36 Å. At a charge of −1, it has 1 Ga at 1.65 Å."]}, "run_times": {"this_property": ["Our DFT code, r²SCAN single point (6 atoms, 64 k-points): 9 s on 4 vCPUs (AMD EPYC).", "Our DFT code, HSE06 single point with band energies (6 atoms, 135 k-points, bands at 1 k-point): 70 s on 16 vCPUs (AMD EPYC).", "Our DFT code, r²SCAN single point with band energies (6 atoms, 144 k-points, bands at 4 k-points): 10 s on 4 vCPUs (AMD EPYC).", "Our DFT code, r²SCAN DFPT Γ-point phonons, permittivity and Born charges with their ground state (6 atoms, 320 k-points, further k-points of its own for the field's response): 63 s on 16 vCPUs (AMD EPYC).", "pydefect, finite-size charge corrections, 18 runs: 2 to 4 s each on 4 vCPUs (AMD EPYC), summing to 47 s.", "Our DFT code, HSE06 single point of the perfect supercell for the step to the valence-band top (48 atoms, 1 k-point): 11 s on 16 vCPUs (Intel Xeon).", "Our DFT code, HSE06 single point with band edges for the step to the valence-band top (6 atoms, 175 k-points): 12 s on 16 vCPUs (Intel Xeon).", "Its runs, timed or not, include those on the perfect crystal, and the semilocal search for the defect's structures."]}}